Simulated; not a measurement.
{"formula": "Ca2OsIO6", "space_group": "C2/m", "property": "effective masses", "method": {"name": "r²SCAN without spin–orbit coupling or phonons, as the bare bands' conductivity masses, averaged over each edge's carriers at 300 K", "program": "The DFT code and BoltzTraP2 26.3.1", "known_error": "We have no test on magnets, whose masses depend strongly on the functional."}, "notes": ["A carrier's mass is the harmonic mean over directions.", "The distance to the next band is the least at one k-point, among the states within 0.1 eV of the edge.", "Spin–orbit coupling on its heavy atoms can change the masses markedly.", "The moments are held in their order, which a real crystal may have lost at 300 K. Another order, even of nearly the same energy, can halve or double a heavy mass.", "The remaining notes are on the crystal's structure and ground state.", "The magnetic orders were compared without spin–orbit coupling, which is strong on Os, and can change which is lowest.", "r²SCAN can choose the wrong magnetic order, or give one to a crystal that really has none."], "caution": "Some of these results are doubtful; see the notes after them.", "values": {"electron_mass_mₑ": 1.5, "electron_masses_by_direction_mₑ": {"at 5° from a": 0.65, "at 5° from the normal to the ab plane": 3.6, "along b": 4.2}, "electron_density_of_states_mass_mₑ": 1.9, "effective_density_of_conduction_states_at_300_K_per_cm3": 6.3e+19, "distance_to_the_next_conduction_band_of_its_spin_eV": 0.46, "hole_mass_mₑ": 2.2, "hole_masses_by_direction_mₑ": {"at 4° from a": 0.89, "at 4° from the normal to the ab plane": 6.9, "along b": 14}, "hole_density_of_states_mass_mₑ": 5.3, "effective_density_of_valence_states_at_300_K_per_cm3": 3.1e+20, "distance_to_the_next_valence_band_of_its_spin_eV": 0.76}, "structure": {"cell": {"a": 7.173, "b": 8.837, "c": 5.359, "beta": 119.28}, "sites": [["Ca", "4g", 0, 0.2229, 0], ["Os", "2c", 0, 0, 0.5], ["I", "2d", 0, 0.5, 0.5], ["O", "4i", 0.1565, 0, 0.2896], ["O", "8j", 0.1778, 0.1493, 0.7437]], "relaxed_in": "r²SCAN", "starting_structure": "a calculated one from the Open Quantum Materials Database"}, "ground_state": {"method": "r²SCAN", "program": "dft", "energy_above_hull_meV_per_atom": 36, "magnetic_order": "antiferromagnetic"}, "notes_on_the_results": {"notes": ["The gap of these bands, 0.13 eV, is well under HSE06's, 1.10, so their edges may be other states than the real ones, or have other shapes.", "The magnetic cell is twice as large as the crystal's primitive cell. That folds the bands, so the next band can be the same one, brought from another wavevector.", "The remaining notes are on the crystal's structure and ground state.", "The crystal's relaxation began in space group P-1 with 10 atoms in the primitive cell, and ended within 0.03 Å of the higher symmetry of space group C2/m.", "Without a U, the gap in r²SCAN of a compound with moments on an open d shell can be several times too narrow."]}, "run_times": {"this_property": ["r²SCAN single point with band energies, 6 runs (20 atoms, 384 k-points, spin-polarised): from 37 s (bands at 264 k-points) to 93 s (bands at 320 k-points) on 16 vCPUs, summing to 5.5 min.", "BoltzTraP2, band interpolation and Boltzmann transport (20 atoms, 6 bands, 633 irreducible k-points): 12 s on 4 vCPUs (AMD EPYC).", "Together these used 90 vCPU-minutes."]}}